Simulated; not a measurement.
{"step": "NbCl5* → NbCl4* + Cl*", "covered_by": "N(CH3)2*, 5 in the cell, or 3.3 a nm²", "face": "NbSi₂(10-12)", "about": "Part of a network of reactions for the thermal atomic layer deposition of NbSi2 on itself. The slab was cut from the crystal at rev-vdW-DF2's lattice (a = 4.810, c = 6.607 Å), and is 7.6 Å thick, with its lowest 52% of atoms held and Si outermost. In rev-vdW-DF2 it had the lowest surface energy, by only 1 to 3%, of 24 endings of 6 low-index faces that aren't polar, each in its smallest cell, at chemical potentials midway between those of the film's equilibria with its two neighbouring solids. In rev-vdW-DF2's tests of this slab with Cl, CO and an adatom, a finer k-mesh than the energies' moved an energy of adsorption by up to 0.006 eV (0.5%), a wider cell (where the site was the same) by 0.01 eV (1.0%), and more held layers by 0.03 eV (2.5%), where the percentages are of those energies' mean size.", "method": "Plane-wave PAW DFT in our DFT code. rev-vdW-DF2 made the structures and vibrations, from starts that learned potentials proposed, and r²SCAN+rVV10, optB88-vdW and RPBE are single points on those structures. optB88-vdW is close kin to rev-vdW-DF2, so their agreement shows little. RPBE has no dispersion, so it binds large fragments too weakly, to the slab and to each other. A star marks what is adsorbed. Energies are electronic, with no zero-point energy unless they say so. PET-MAD ran with D3 dispersion. The slab is Nb27Si60, with its lowest 45 atoms held, in a cell of 1.53 nm² by 25 Å, with a dipole correction. Its k-mesh is 2×2 shifted for structures and 3×3 shifted for energies, which are extrapolated from a Gaussian smearing of 0.2 eV. Each energy had a search for lower electronic states. rev-vdW-DF2's also tested for a magnet, and the other methods have spin only where it found one. In a bond or a structure the slab's atoms are marked (s) and the layer's (l), and z is from the slab's highest atom under the layer alone. Atoms count as bonded within 1.22 times the sum of their covalent radii plus 0.1 Å, and hollows of different stacking aren't told apart. Wavenumbers are with the slab held still, so by the reduced mass the stretch of a bond to one of its atoms is too low, by up to about half where that atom is much the lighter. The layer is held still too, so the stretch of a heavy atom's bond to one of its light atoms can be several times too low. The layer's copies are spectators, and whatever the equation names is added to them. Every structure has that same count, which stay whole on the slab but are arranged anew, and its energy is taken against the layer alone, as its own search arranged it, which needn't be the lowest way. What is added can squeeze the spectators into the rest of a small cell, which can cost more than on a wide face at this coverage. Only a metal atom that is added, bare or in a complex, may bond to spectators, and not if one of its ligands is their like. Any other bond to one counts as another species, and so as another step. Whether such a layer would form, or last at a process's temperature, isn't tested here. Each reactant and product is at its lowest found, in a cell of its own with the whole layer. But NbCl5* was sought by landing the free molecule, so a lower form may lie behind a barrier. A path may pass through such a form, and the values still count from the given one.", "the_layer_alone_in_rev-vdW-DF2": {"copies_by_their_bonds": {"N to 1 Nb and 1 Si": 3, "N to 1 Si": 2}}, "search": "The learned potential PET-MAD began 18 scans and 40 guesses with the bonds half made, tried tops in 64 further arrangements of the spectators, and refined the lowest. DFT tried 2 of its lowest paths, and a lower one may exist. Moves between sites, of the spectators too, are taken to be faster than the step.", "known_errors": ["Against 15 barriers of small molecules on Ru, Rh, Ir and NiAl, derived from measurements (three are those of functionals that match molecular beams, one of them RPBE), the mean absolute error was 0.41 eV (46% of the mean size) in rev-vdW-DF2, 0.50 (55%) in r²SCAN+rVV10, 0.35 (39%) in optB88-vdW and 0.16 (18%) in RPBE. On average rev-vdW-DF2 put the 7 from the gas 0.56 eV (77%) too low, the 5 splittings on the surface 0.29 eV (31%) too low and the 3 recombinations 0.28 eV (22%) too high. In rev-vdW-DF2, 29 differences between them of over 0.2 eV (0.87 on average) were 58% off, and 86% had the right sign. So rev-vdW-DF2 missed our pass mark (0.2 eV and 25%, with differences under 50% off and 85% right in sign). RPBE met it. Trends between faces are barely tested. No measured case had a halogen, a precursor or a large ligand, or was on Mo or a silicide.", "In all 26 whole reactions that were checked against tabulated enthalpies (of metal halides, carbonyls and RuO₄), all four methods put the way from the gaseous precursor to the film too far uphill, by a mean 1.6 to 1.9 eV a molecule (47% to 57% of the mean size). Their spread doesn't show this error, and how it's shared among the steps is unknown.", "That check is of clean faces. Among spectators only two values were checked, water's binding among O on Ru and CO's barrier to burning among O on Rh (with 0.44 of a layer, against the measured 0.5), and the mean absolute error was 0.18 eV (20% of the mean size) in rev-vdW-DF2, 0.33 (37%) in r²SCAN+rVV10, 0.18 (21%) in optB88-vdW and 0.27 (30%) in RPBE. These are too few for a pass.", "A lower arrangement may exist. A fragment that is no step's reactant has seldom had such a start.", "Of 161 random states and tops on covered faces, a search twice as long from another seed found one lower by over 0.1 eV for 29 (18%), by 1.12 eV at most, and only a higher one for 25. It found one for 1 of the 2 that had none.", "In 14 random cases with no spin in the narrower cells, VASP's r²SCAN+rVV10 gave the saddles' heights over their two ends within 0.008 eV of this program's on average (1.0% of their mean size), and 0.04 eV at worst."], "outcome": "The top is a saddle that was converged on DFT's forces, with a negative curvature along its mode. DFT relaxations from its two sides gave the structures before and after it. Those could stop at 0.05 eV/Å, so either may be a shelf and no true minimum.", "top_above_the_reactants_eV": {"covered": {"rev-vdW-DF2": 0.18, "r²SCAN+rVV10": 0.18, "optB88-vdW": 0.13, "RPBE": 0.23, "range": "0.10 eV, 56% of their mean size (0.05 eV without RPBE)"}, "clean": {"rev-vdW-DF2": 0.36, "r²SCAN+rVV10": 0.08, "optB88-vdW": 0.25, "RPBE": 0.33}}, "top_above_the_free_molecule_eV": {"covered": {"rev-vdW-DF2": -1.37, "r²SCAN+rVV10": -1.5, "optB88-vdW": -1.39, "RPBE": 1.36, "range": "2.86 eV, 204% of their mean size (0.13 eV without RPBE)", "signs": "differ, but only by RPBE's"}, "clean": {"rev-vdW-DF2": -2.22, "r²SCAN+rVV10": -2.57, "optB88-vdW": -2.19, "RPBE": -0.52}}, "rise_of_the_top_from_the_clean_face_eV": {"rev-vdW-DF2": 0.85, "r²SCAN+rVV10": 1.07, "optB88-vdW": 0.8, "RPBE": 1.89, "range": "1.09 eV, 95% of their mean size (0.27 eV without RPBE)", "signs": "agree"}, "entrance": "PET-MAD pressed the molecule through the layer onto the slab and lifted it off in several ways, and DFT relaxed only the highest point of the lowest one or two, with the height of its centre held and springs that keep its bonds from stretching far, which can raise it. A point whose layer then moved by over 0.8 Å is passed over, so the easiest way in may be lower. It lay 2.7 Å from the slab, and at -0.10 eV against the free molecule in rev-vdW-DF2. So no clear barrier over the gas was seen, but the potential may hide one further in. The layer moved by up to 0.3 Å in that relaxation, so a point further in may lie higher.", "rates": {"about": "By transition-state theory, at kT/h over the highest in free energy of the top and the two sides, with no tunnelling, diffusion or count of equivalent paths. Where two fragments meet, a constant is per site, and is to be multiplied by both coverages. The adsorbate's atoms vibrate harmonically on a rigid slab, with imaginary modes and those under 50 cm⁻¹ raised to that, which understates the entropy of what is loosely bound. They leave out the layer's own vibrations and the entropy of its arrangements. The products apart have no energy here, so no rise to them is counted.", "°C": [200, 300, 400], "forward": {"rev-vdW-DF2_zero_point_change_to_the_top_eV": -0.01, "rev-vdW-DF2_prefactor_over_the_top_at_300_°C_per_s": "3.9e+12", "log10_rate_constant_per_s": {"rev-vdW-DF2": [10.8, 11.1, 11.3], "r²SCAN+rVV10": [10.8, 11.1, 11.3], "optB88-vdW": [11.2, 11.5, 11.7], "RPBE": [10.2, 10.6, 10.9], "range": [1.0, 0.9, 0.8], "range_without_RPBE": [0.4, 0.4, 0.4]}}, "from_the_gas": {"about": "Of an ideal gas that is trapped at every collision, and then either leaves or takes this step, on 15 sites a nm². It assumes a free way to where the path begins, which may be a ready hole in the layer, so the real chance may be orders of magnitude lower.", "collisions_per_site_and_s_at_10_Pa": [4900.0, 4500.0, 4100.0], "log10_chance_per_collision_if_the_way_in_is_free": {"rev-vdW-DF2": [0.0, 0.0, 0.0], "r²SCAN+rVV10": [0.0, 0.0, 0.0], "optB88-vdW": [0.0, 0.0, 0.0], "RPBE": [-21.6, -18.8, -16.9], "range": [21.6, 18.8, 16.9], "range_without_RPBE": [0.0, 0.0, 0.0]}}}, "in_rev-vdW-DF2": {"apart": {"NbCl5*": "Nb to 3 Nb and 2 Si; Cl to 1 Nb (×3); Cl to 1 Si"}, "along_the_path": {"before": {"eV_against_the_top_on_the_structures_mesh": -0.18, "parting_Nb1–Cl6_Å": 2.67, "bonded": "Nb to 3 Nb and 3 Si; Cl to 1 Nb (×3); Cl to 1 Si"}, "top": {"eV_against_the_top_on_the_structures_mesh": 0.0, "parting_Nb1–Cl6_Å": 3.6, "bonded": "Nb to 3 Nb and 3 Si; Cl to 1 Nb (×3); Cl to 1 Si"}, "after": {"eV_against_the_top_on_the_structures_mesh": -0.04, "parting_Nb1–Cl6_Å": 3.81, "bonded": "Nb to 3 Nb and 3 Si; Cl to 1 Nb (×2); Cl to 1 Nb and 1 Si; Cl to 1 Si"}}, "at_the_top": {"bonds_to_the_slab_Å": {"Nb1–Si(s)": [2.48, 2.54, 3.03], "Nb1–Nb(s)": [3.27, 3.27, 3.43], "Cl2–Nb(s)": [2.53], "Cl3–Nb(s)": [2.5], "Cl4–Nb(s)": [2.62], "Cl6–Si(s)": [2.26]}, "own_bonds_Å": {"Nb1–Cl2": 2.46, "Nb1–Cl3": 2.53, "Nb1–Cl4": 2.55, "Nb1–Cl5": 2.42}, "bader_charge_e": -1.65, "bader_charges_e": {"Nb1": 1.42, "Cl2": -0.59, "Cl3": -0.59, "Cl4": -0.6, "Cl5": -0.59, "Cl6": -0.7}, "work_function_eV": {"the_layer_alone": 3.5, "with_it": 4.28}, "wavenumbers_cm-1": "60 73 88 95 115 124 135 157 174 198 209 211 236 252 256 273 310 318", "to_the_nearest_spectators_Å": ["Cl3–H(l) 2.55", "Cl2–H(l) 2.76", "Cl6–H(l) 2.96"], "structure_Å": "Nb1 0.00 0.00 0.93; Cl2 -2.26 -0.93 1.23; Cl3 2.38 -0.54 1.60; Cl4 0.98 2.32 1.34; Cl5 -0.18 -0.16 3.34; Cl6 -2.40 2.52 1.83; Si(s) 0.35 -0.11 -2.07; Nb(s) -2.04 -1.29 -1.27; Nb(s) 1.21 2.33 -1.27; Nb(s) 2.64 -0.64 -0.89; Si(s) -1.42 1.84 -0.08; Si(s) 0.37 -2.04 -0.42; H(l) 4.06 1.09 2.59; H(l) -4.32 0.35 2.55; H(l) -4.56 4.35 2.72"}}, "notes": ["In RPBE the reactant lies above the free molecule at this structure, so barriers and rates from that state mean little there."], "doubts": ["Some of these results are doubtful; see the notes after them."], "notes_on_the_results": {"doubts": ["On PET-MAD 14 of 112 starts of NbCl5* on the clean face broke up, so it may split as it lands. Its state is only the lowest that stayed whole.", "On a rigid slab the saddle has no imaginary mode, so its lowest one is left out of the rates.", "The top, with the layer, moves an atom of the slab by about 0.89 Å, so it doesn't simply lie on the face as that was cut.", "The clean face's top moves an atom of the slab by 1.15 Å, so it doesn't simply lie on the face as that was cut."]}, "run_times": ["a search for a fragment's layers with the learned potential PET-MAD (195 atoms): 8,173 s on 16 vCPUs (AMD EPYC).", "anneals by molecular dynamics, and relaxations with a learned potential, and not DFT (132 atoms): 112 s on one shared H100.", "relaxations with a learned potential, and not DFT (132 atoms): 1 s on one shared H100.", "rev-vdW-DF2 relaxation of a slab in our DFT code, 5 runs (132 atoms): 189 to 316 s each on 16 vCPUs (AMD EPYC, Intel Xeon).", "rev-vdW-DF2 single point on a slab in our DFT code, with a search for lower electronic states, 3 runs (132 to 138 atoms): 56 to 482 s each on 16 vCPUs (AMD EPYC, Intel Xeon).", "a search for a fragment's poses with the learned potential PET-MAD (93 atoms): 1,149 s on 16 vCPUs (AMD EPYC).", "a search for a step's saddles with the learned potential PET-MAD, 2 runs (93 to 138 atoms): 1,469 to 1,620 s each on 16 vCPUs (AMD EPYC).", "a search for a fragment's poses among spectators with the learned potential PET-MAD (138 atoms): 1,667 s on 16 vCPUs (Intel Xeon).", "rev-vdW-DF2 search for a saddle and its ends in our DFT code, with the learned potential PET-MAD choosing the steps (138 atoms): 1,531 s on 16 vCPUs (Intel Xeon).", "r²SCAN+rVV10 single point on a slab in our DFT code, with a search for lower electronic states, 2 runs (132 to 138 atoms): 257 to 264 s each on 16 vCPUs (AMD EPYC, Intel Xeon).", "optB88-vdW single point on a slab in our DFT code, with a search for lower electronic states, 2 runs (132 to 138 atoms): 58 to 257 s each on 16 vCPUs (AMD EPYC).", "RPBE single point on a slab in our DFT code, with a search for lower electronic states, 2 runs (132 to 138 atoms): 64 to 73 s each on 16 vCPUs (AMD EPYC, Intel Xeon).", "rev-vdW-DF2 force constants of an adsorbate by finite differences in our DFT code (138 atoms): 885 s on 16 vCPUs (Intel Xeon)."]}